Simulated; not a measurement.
{"formula": "BiCr2IrO8", "space_group": "Cmmm", "property": "band gap", "method": {"name": "HSE06, without phonons or spin–orbit coupling", "program": "dft", "known_error": "In our tests on 44 magnetic insulators of 3d metals, HSE06 missed the measured gap, mostly an edge of absorption, by 0.7 eV on average, and was usually too wide."}, "notes": ["Spin–orbit coupling, which is left out, may narrow or close this gap.", "In our tests on 266 insulators with bismuth, it took 0.45 eV off the gap in the median, and up to 1.7.", "HSE06 with spin–orbit coupling isn't set up here for magnets.", "An atomic sphere holds only a third to three quarters of a 4d or 5d ion's spin.", "Coordinates of k are in the reciprocal axes of the conventional cell.", "The remaining notes are on the crystal's structure and ground state.", "The magnetic orders were compared without spin–orbit coupling, which is strong on Ir, and can change which is lowest.", "r²SCAN+U can choose the wrong magnetic order, or give one to a crystal that really has none."], "caution": "Some of these results are doubtful; see the notes after them.", "values": {"band_gap_eV": 0.64, "gap_type": "direct", "valence_top_at": "zone-boundary point k = (0, 1, 0)", "conduction_bottom_at": "zone-boundary point k = (0, 1, 0)", "least_direct_gap_eV": 0.64, "band_gap_with_spin_orbit_eV": null, "sizes_of_the_largest_moments_within_atomic_spheres_μB": {"Cr": 2.39, "Ir": 0.81, "O": 0.16}}, "structure": {"cell": {"a": 6.453, "b": 6.505, "c": 6.296}, "sites": [["Bi", "2a", 0, 0, 0], ["Cr", "4l", 0, 0.5, 0.2588], ["Ir", "2d", 0, 0, 0.5], ["O", "4g", 0.321, 0, 0], ["O", "4h", 0.3024, 0, 0.5], ["O", "8n", 0, 0.1996, 0.268]], "relaxed_in": "r²SCAN+U (U = 1 eV on Cr)", "starting_structure": "a calculated one from the Alexandria database"}, "ground_state": {"method": "r²SCAN+U", "program": "dft", "energy_above_hull_meV_per_atom": 60, "band_gap_eV": 0.0, "band_gap_with_spin_orbit_eV": 0.0, "magnetic_order": "ferrimagnetic"}, "notes_on_the_results": {"notes": ["Both edges belong to the majority spin.", "HSE06 can hold up moments and open a false gap in a compound of a 4d or 5d metal that is really a metal, as many ruthenates and molybdates are.", "The structure was relaxed as a metal's, since r²SCAN+U leaves it no gap.", "The remaining notes are on the crystal's structure and ground state.", "The crystal comes out as a metal with its U, which suits insulators: a U favours moments, and an order of charges or orbitals that would open a gap can be missed.", "Spin–orbit coupling takes the ground state's density of states at the Fermi level from 0.11 to 0.09 per eV per atom."]}, "run_times": {"this_property": ["HSE06 single point with band energies, 3 runs (12 atoms, 108 k-points, spin-polarised): from 35 s to 41 s (both of those: bands at 11 k-points) on 16 vCPUs (AMD EPYC), summing to 1.9 min.", "PBEsol+U single point, 8 runs (12 atoms, 32 k-points, spin-polarised): 7 to 11 s each on 4 vCPUs (AMD EPYC), summing to 72 s.", "PBEsol+U search for the lowest filling of the orbitals (12 atoms, 32 k-points, spin-polarised, light settings): 7 s on 4 vCPUs (AMD EPYC).", "Together these used 35 vCPU-minutes."]}}